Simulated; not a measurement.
{"formula": "C6H12CaCoO12", "space_group": "C2/c", "property": "magnetic ground state among collinear orders", "method": {"name": "r²SCAN+U+rVV10 (U = 2.3 eV on Co)", "program": "dft", "known_error": "On oxides and halides with a U in our tests, it told rightly whether a magnet has a net moment or is an antiferromagnet in 158 of 184, missed measured ordered moments by 0.3 μB on average, and gave an order to 10 of 11 that really have none. Its competing phases and elements may have used any of our builds. Put on one zero, their energies agreed within 0.13 meV per atom in nine of ten, but about one magnetic run in fifty ended in another state."}, "notes": ["The moments are spins alone, and a site's is that within a sphere whose radius is about 0.4 of its atom's shortest bond.", "In our tests on oxides, the gap in r²SCAN with a U missed measured ones by 0.5 eV on average, and was about as often too wide as too narrow."], "caution": "Some of these results are doubtful; see the notes after them.", "values": {"magnetic_order": "antiferromagnetic", "kind_of_order_is_decided_in_this_method": false, "net_moment_μB_per_formula_unit": 0.0, "site_moments_μB": {"Co": [2.64, -2.64]}, "list_of_orders": [{"order": "the ground state's order (spins opposed in all of the Co–Co pairs at 6.62 Å and all at 7.51 Å)", "energy_meV_per_magnetic_atom": -0.1}, {"order": "spins opposed in all of the Co–Co pairs at 6.62 Å and half at 7.51 Å", "energy_meV_per_magnetic_atom": -0.1}, {"order": "spins opposed in all of the Co–Co pairs at 6.62 Å and none at 7.51 Å", "energy_meV_per_magnetic_atom": -0.1}, {"order": "spins opposed in none of the Co–Co pairs at 6.62 Å and all at 7.51 Å", "energy_meV_per_magnetic_atom": -0.1}, {"order": "parallel spins", "energy_meV_per_magnetic_atom": 0}]}, "structure": {"cell": {"a": 13.431, "b": 7.531, "c": 12.992, "beta": 119.92}, "sites": [["Ca", "4e", 0, 0.1222, 0.25], ["Co", "4c", 0.25, 0.25, 0], ["H", "8f", 0.0385, 0.1926, 0.9721], ["H", "8f", 0.1027, 0.2982, 0.092], ["H", "8f", 0.111, 0.3843, 0.623], ["H", "8f", 0.1489, 0.3282, 0.4507], ["H", "8f", 0.1661, 0.1404, 0.5092], ["H", "8f", 0.251, 0.339, 0.7395], ["C", "8f", 0.1255, 0.1712, 0.7376], ["C", "8f", 0.1572, 0.4953, 0.2902], ["C", "8f", 0.161, 0.3523, 0.717], ["O", "8f", 0.0706, 0.0713, 0.6495], ["O", "8f", 0.1087, 0.2203, 0.4515], ["O", "8f", 0.1039, 0.2714, 0.0192], ["O", "8f", 0.1142, 0.352, 0.2367], ["O", "8f", 0.1509, 0.1192, 0.8412], ["O", "8f", 0.2, 0.4868, 0.9016]], "relaxed_in": "r²SCAN+U+rVV10 (U = 2.3 eV on Co)", "starting_structure": "a measured one from the Crystallography Open Database"}, "ground_state": {"method": "r²SCAN+U+rVV10", "program": "dft", "energy_above_hull_meV_per_atom": 69}, "notes_on_the_results": {"notes": ["By their coarse meshes of k-points, the list's energies can be several meV off.", "The lowest orders that were compared lie within 1 meV per magnetic atom of each other, so in this method the crystal would order only below about 10 K, if at all, unless other pairs of spins couple more strongly.", "The magnetic order is undecided, since the lowest states are too close to rank with confidence. One of them has a net moment of 3.0 μB per formula unit, and the values are for another. Spins are opposed in all of the Co–Co pairs at 6.62 Å and in all at 7.51 Å. The spins form alternating (001) layers, 5.6 Å apart. With its spins parallel, the net moment is 3.00 μB per formula unit, which counts the spin outside the spheres too.", "This is the lowest state found from eight collinear starts. The list's distances and energies, per Co, are from rougher runs with fewer k-points, on the structure relaxed from parallel spins. With the full k-points, and relaxed only where that promised a gain, this state lies 0.1 meV per Co below parallel spins. Relaxing this order promised next to no gain, so its structure is the one to which the parallel start relaxed. The list leaves out further states, from −0.1 up.", "The electrons with a U may settle in several states, and this is the lowest that a search found in this cell."]}}